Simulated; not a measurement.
{"formula": "Ca2Pd4Ge3Bi", "space_group": "P-4m2", "property": "electric field gradients and quadrupole couplings", "method": {"name": "r²SCAN", "program": "our DFT code", "known_error": "In our tests on 74 crystals, 83 quadrupole couplings of various elements lay typically 10% from the measured ones, and within 25% four times in five, though small ones can be far off."}, "notes": ["The gradients are for atoms at rest. Vzz is the tensor's principal value of largest size. A coupling is the size of eQVzz/h, for the isotope's tabulated quadrupole moment Q (Stone, IAEA, INDC(NDS)-0833, 2021, and for Bi arXiv:2503.19488). A site's number counts its element's sites in the structure's order. The gradients are calculated with harder PAW data than usual, which can change the gradients at elements other than Bi by about a tenth.", "Spin–orbit coupling is left out, which can move the gradients at and beside Bi. In our tests it moved some heavy elements' by next to nothing, and Bi's in Bi₂Se₃ by over half."], "caution": "Some of these results are doubtful; see the notes after them.", "structure": {"cell": {"a": 4.366, "c": 10.619}, "sites": [["Ca", "2g", 0, 0.5, 0.2358], ["Pd", "1a", 0, 0, 0], ["Pd", "1b", 0.5, 0.5, 0], ["Pd", "2g", 0, 0.5, 0.6558], ["Ge", "1c", 0.5, 0.5, 0.5], ["Ge", "2g", 0, 0.5, 0.8839], ["Bi", "1d", 0, 0, 0.5]], "relaxed_in": "r²SCAN", "starting_structure": "a calculated one from the Alexandria database"}, "values": {"sites": {"Ca": {"Vzz_1e21_V_per_m2": 0.77, "asymmetry": 0.35, "isotope": "43Ca", "quadrupole_coupling_size_MHz": 0.759, "highest_NQR_line_MHz": 0.161}, "Pd1": {"Vzz_1e21_V_per_m2": 4.97, "asymmetry": 0.0, "isotope": "105Pd", "quadrupole_coupling_size_MHz": 79.2, "highest_NQR_line_MHz": 23.8}, "Pd2": {"Vzz_1e21_V_per_m2": 5.4, "asymmetry": 0.0, "isotope": "105Pd", "quadrupole_coupling_size_MHz": 86.1, "highest_NQR_line_MHz": 25.8}, "Pd3": {"Vzz_1e21_V_per_m2": -4.1, "asymmetry": 0.07, "isotope": "105Pd", "quadrupole_coupling_size_MHz": 65.4, "highest_NQR_line_MHz": 19.6}, "Ge1": {"Vzz_1e21_V_per_m2": -8.7, "asymmetry": 0.0, "isotope": "73Ge", "quadrupole_coupling_size_MHz": 41.2, "highest_NQR_line_MHz": 6.87}, "Ge2": {"Vzz_1e21_V_per_m2": -3.08, "asymmetry": 0.1, "isotope": "73Ge", "quadrupole_coupling_size_MHz": 14.6, "highest_NQR_line_MHz": 2.43}, "Bi": {"Vzz_1e21_V_per_m2": -41.6, "asymmetry": 0.0, "Vzz_axis": "along c", "isotope": "209Bi", "quadrupole_coupling_size_MHz": 425, "highest_NQR_line_MHz": 70.8}}}, "ground_state": {"method": "r²SCAN", "program": "our DFT code", "energy_above_hull_meV_per_atom": 87, "magnetic_order": "none"}, "notes_on_the_results": {"notes": ["By Löwdin's projections, Bi's p orbital along the axis of Vzz holds 1.28 electrons, and the two across it 1.00 each on average. These counts move charge from anions to cations, so they compare only between sites with like neighbours, and to about 0.03 electron. In our tests such counts followed large changes of a gradient, but not always those of about 10%.", "The gradient at Pd1, Pd2 and Pd3 is what is left of large parts that cancel. In our repeats of gradients over 0.3 × 10²¹ V/m² that passed our other checks, our DFT code's and VASP's sizes differed by over a quarter at 3 of 36 sites of Pd and 12 of 55 of Pt.", "At Ca, Pd1, Pd2, Pd3, Ge1 and Ge2, a coarser mesh of k-points may change the gradient by up to a quarter, or by 0.04 × 10²¹ V/m² where it is small."]}, "run_times": {"this_property": ["Our DFT code, r²SCAN single point with electric field gradients, 2 runs (10 atoms, 800 eV cutoff): 40 s (968 k-points) and 2.1 min (1,960 k-points) on 16 vCPUs (AMD EPYC).", "Our DFT code, r²SCAN single point (10 atoms, 432 k-points): 32 s on 4 vCPUs (AMD EPYC).", "Together these used 46 vCPU-minutes."]}}